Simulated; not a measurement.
{"formula": "BaWN3", "space_group": "P1", "property": "orbital make-up of the electronic states", "method": {"name": "r²SCAN, with Löwdin's projections of the states", "program": "our DFT code", "known_error": "In our tests on 61 crystals, our DFT code and VASP agreed within 0.05 eV on a centre and 1 point on a share nine times in ten, but another choice of orbitals often changes a share by 10 to 60% of itself, and typically moves a centre by 0.1 eV, or by 0.3 for an early metal's d and 0.7 for a metal's p."}, "notes": ["Our DFT code projects the states on free atoms' orbitals, made orthogonal by Löwdin's method, and our own script averages over energy, so counts and shares are approximate.", "A shell's centre is the mean energy of the middle 80% of its filled states, over all its element's atoms, and its marks are the means around their 10% and 90% points. Its count includes its share of the bonds, so a formally empty shell has one too.", "What a shell has below the lowest energy that is counted, as in the 2s bands of N, O and F, is left out, so its count can be short.", "Energies are from the valence-band top, and states are counted down to −12 eV, or −17 for Ba 5p. A shell may have gaps between its marks, so its centre is a mean and needn't be a level. Weight in a distant band can pull a mark far out, and the centre too.", "The shares of the highest filled and the lowest empty state are means over any states that are degenerate with them. Those within 0.3 eV can differ, since a flatter band nearby can outweigh that state.", "The rest of the states lies in shells that aren't named, such as most elements' outer s, or in no orbital, as between the atoms. Most metals' empty p shells aren't projected on, so their neighbours' counts and shares take in part of that weight.", "The empty d shell of Ba is projected on for the shares, and not for the counts.", "The d shell of Ba is wide enough to take in part of the neighbours' states, so its weight in the filled states can be too high.", "These states are calculated without spin–orbit coupling, which would split Ba 5p and W 5d.", "The remaining notes are on the crystal's structure and ground state.", "The gap in r²SCAN is typically 20 to 30% too narrow, by our tests."], "caution": "The crystal's structure or ground state is in some doubt; see the notes after the results.", "structure": {"cell": {"a": 3.722, "b": 6.61, "c": 6.881, "alpha": 111.93, "beta": 95.76, "gamma": 91.08}, "sites": [["Ba", "1a", 0, 0, 0], ["Ba", "1a", 0.0499, 0.5378, 0.4755], ["W", "1a", 0.4686, 0.5105, 0.9917], ["W", "1a", 0.5409, 0.0359, 0.4859], ["N", "1a", 0.0641, 0.0992, 0.4343], ["N", "1a", 0.505, 0.3424, 0.1423], ["N", "1a", 0.5158, 0.8004, 0.1824], ["N", "1a", 0.5461, 0.8783, 0.6452], ["N", "1a", 0.6443, 0.3697, 0.6987], ["N", "1a", 0.942, 0.4842, 0.8613]], "relaxed_in": "r²SCAN", "starting_structure": "a calculated one from the Alexandria database"}, "values": {"filled_shells": {"Ba 5p": {"electrons_per_atom": 5.9, "centre_eV": -12.08, "lower_mark_eV": -13.6, "upper_mark_eV": -10.7}, "W 5d": {"electrons_per_atom": 3.6, "centre_eV": -4.13, "lower_mark_eV": -6.4, "upper_mark_eV": -2.0}, "N 2p": {"electrons_per_atom": 4.0, "centre_eV": -3.26, "lower_mark_eV": -6.0, "upper_mark_eV": -1.0}}, "shares_within_0.3_eV_of_the_valence_band_top_percent": {"N 2p": 86, "Ba 5d": 5, "W 5d": 4, "the rest": 5}, "shares_within_0.3_eV_of_the_conduction_band_bottom_percent": {"W 5d": 68, "N 2p": 24, "Ba 5d": 4, "the rest": 4}, "shares_of_the_highest_filled_state_percent": {"N 2p": 90, "Ba 5d": 2, "W 5d": 2, "the rest": 6}, "shares_of_the_lowest_empty_state_percent": {"W 5d": 76, "N 2p": 17, "Ba 5d": 4, "the rest": 2}}, "ground_state": {"method": "r²SCAN", "program": "our DFT code", "energy_above_hull_meV_per_atom": 45, "magnetic_order": "none"}, "notes_on_the_results": {"notes": ["The highest energy at which Ba 5p holds most of the states is −11.36 eV, and the next band begins 4.15 eV above that.", "The remaining notes are on the crystal's structure and ground state.", "Another structure of this formula, one from the Materials Project in space group P2_1/c, lies 8 meV per atom below the crystal."]}, "run_times": {"this_property": ["Our DFT code, r²SCAN single point with density of states, 2 runs (10 atoms, 112 k-points, 1,215-point k-mesh for the density of states): 97 s to 1.9 min each on 16 vCPUs (Intel Xeon).", "Of these, the runs added for the analysis of the shells (methods run: r²SCAN) used 31 vCPU-minutes.", "Of these, the runs added for the analysis of the band edges (methods run: r²SCAN) used 26 vCPU-minutes.", "A calculation may also rest on runs that weren't added for it."]}}